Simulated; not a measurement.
{"formula": "K2PtAs2", "space_group": "Cmcm", "property": "band gap", "method": {"name": "HSE06, without phonons or spin–orbit coupling, but for the values that name the coupling", "program": "dft", "known_error": "In our tests on nine compounds of Pd, Pt or Ir without moments, none an oxide, fluoride or chloride, HSE06 missed the measured gap by 0.3 eV on average, either way."}, "notes": ["HSE06's band edges were sought on its k-mesh, at points where the ground state's bands lie at or near their edges, and where its own levels pointed to a narrower gap. So a place that symmetry doesn't fix is usually taken from those bands, and is only rough.", "The change that spin–orbit coupling makes to the gap is from HSE06 made self-consistent with it.", "Coordinates of k are in the reciprocal axes of the conventional cell."], "values": {"band_gap_eV": 0.86, "gap_type": "direct", "valence_top_at": "near k = (0.49, 0.01, 0)", "conduction_bottom_at": "near k = (0.49, 0.01, 0)", "least_direct_gap_eV": 0.86, "band_gap_with_spin_orbit_eV": 0.85, "gap_type_with_spin_orbit": "indirect, but nearly direct", "least_direct_gap_with_spin_orbit_eV": 0.87}, "structure": {"cell": {"a": 6.339, "b": 14.304, "c": 6.02}, "sites": [["K", "4c", 0, 0.203, 0.25], ["K", "4c", 0, 0.5806, 0.25], ["Pt", "4a", 0, 0, 0], ["As", "8g", 0.1913, 0.888, 0.25]], "relaxed_in": "r²SCAN+rVV10", "starting_structure": "a calculated one from the Materials Project"}, "ground_state": {"method": "r²SCAN+rVV10", "program": "dft", "energy_above_hull_meV_per_atom": 8, "band_gap_eV": 0.29, "band_gap_with_spin_orbit_eV": 0.32, "magnetic_order": "none"}, "notes_on_the_results": {"notes": ["The valence bands are as high at a point near k = (0.4, 1, 0), to within 0.01 eV.", "The coupling changes the ground state's gap, and its direct gaps on average, by so little that the bands are taken not to be inverted by it."]}, "run_times": {"this_property": ["HSE06 single point with band energies, 9 runs (10 atoms): from 21 s (3×3×3 k-mesh, bands at 6 k-points) to 53 s (75 k-points, bands at 14 k-points) on 16 vCPUs (AMD EPYC), summing to 5.3 min.", "HSE06+SOC single point with band energies, 3 runs (10 atoms, 36 k-points): from 2.2 min (bands at 4 k-points) to 3.0 min (bands at 9 k-points) on 32 vCPUs (AMD EPYC), summing to 8.2 min.", "Together these used 5.8 vCPU-hours."]}}